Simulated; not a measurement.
{"formula": "Hf2Ti3N4", "space_group": "P-3m1", "property": "optical response and colour of a metal", "method": {"name": "r²SCAN", "program": "dft", "known_error": "In our tests on 21 metals, its reflectance near 633 nm missed the measured one by 4 percentage points in the median, but by 19 to 28 in copper, TiN and AuAl₂, and in an earlier test by 38 in VN."}, "notes": ["The spectrum is that of independent particles, without local fields or spin–orbit coupling. The free electrons' damping isn't calculated, but taken as 0.1 eV. The transitions between bands are smeared by 0.1 eV, and their lifetimes, which would smooth peaks and dips, are left out.", "A reflectance is a flat surface's at normal incidence, and the colour is that of its mirror reflection in daylight. They and ε are means over polarisations. The film is free-standing and has that mean ε, and the sunlight is AM1.5G. The sphere is far smaller than the wavelength, and a value for a range is a mean over photon energy.", "The lowest plasmon is taken as the first energy at which ε₁ rises through zero with an ε₂ under 2, or under 5 if that zero is sharp. The strongest peak of energy loss can lie far higher. Over 8 eV ε₁ often grazes zero, so the plasmon can be many eV wide, and another zero could have counted. Its energy hasn't been tested against measurement."], "values": {"unscreened_plasma_energy_of_free_electrons_eV": 4.07, "least_unscreened_plasma_energy_over_polarisations_eV": 3.84, "polarisation_of_plasmon_and_onset": "along c", "lowest_plasmon_eV": 15.79, "interband_onset_eV": null, "reflectance_percent": {"450 nm": 42, "550 nm": 51, "633 nm": 59, "650 nm": 59}, "permittivity_at_633_nm": {"ε1": -6.3, "ε2": 12}, "interband_ε2": {"0.5 eV": 109, "0.75 eV": 54, "1 eV": 30, "1.25 eV": 19, "1.5 eV": 15, "2 eV": 11, "3 eV": 8.6, "5 eV": 5.1}, "plasmonic_quality_−ε1/ε2_at_633_nm": 0.52, "colour_CIELAB": {"L*": 77, "a*": 4, "b*": 10, "C*": 11}, "sunlight_absorbed_by_an_opaque_piece_percent": 38, "daylight_through_a_10_nm_film_percent": 40, "width_of_hyperbolic_range_eV": 0.0, "absorption_of_a_small_sphere_in_water_um2_per_um3": {"400 to 700 nm": 25, "700 to 1350 nm": 6.2}, "mean_interband_ε2_from_800_to_2500_nm": 39}, "structure": {"cell": {"a": 3.096, "c": 12.427}, "sites": [["Hf", "2d", "1/3", "2/3", 0.2047], ["Ti", "1a", 0, 0, 0], ["Ti", "2d", "1/3", "2/3", 0.5946], ["N", "2c", 0, 0, 0.3108], ["N", "2d", "1/3", "2/3", 0.9022]], "relaxed_in": "r²SCAN", "starting_structure": "a calculated one from the Alexandria database"}, "ground_state": {"method": "r²SCAN", "program": "dft", "energy_above_hull_meV_per_atom": 65, "magnetic_order": "none"}, "notes_on_the_results": {"notes": ["The free electrons' plasma energy is 4.07 eV (3.8 across c and 4.5 along c). The plasmon is given for light polarised along c, where the crystal conducts best. That polarisation's ε₁ first rises through zero at 3.56 eV, but with an ε₂ of 5.8 that is too damped to count as a plasmon. The lowest zero that is sharp, or has little loss, is the plasmon at 15.79 eV.", "For light polarised along c, the ε₂ of the transitions between bands is already over 1 at 0.3 eV, the lowest energy that is looked at, so no onset is given. A clear window, in which it stays under 1 just above the plasmon, is looked for only where the plasmon lies under 5 eV.", "At 633 nm, depending on the polarisation, it reflects 57% across c and 63% along c, a contrast of 6 points.", "Between 0.5 and 5 eV, a small sphere of it in water absorbs with its most prominent peak at 4.48 eV, where its cross-section for each volume is 59 μm² per μm³ and ε is −0.31 + 5.3i for the polarisation that absorbs most. The sphere's plasmon needs ε₁ near −3.5 and a small ε₂.", "From 2.46 eV to 3.56 eV, ε₁ is negative for one polarisation and positive for another, and that is the widest of several such stretches. But to count as hyperbolic it has to be larger in size than ε₂ in both, and no such range is 0.05 eV wide. Within that stretch it comes nearest at 2.60 eV, where ε is 1.1 + 9.8i across c and −2.5 + 7.4i along c."]}, "run_times": {"this_property": ["r²SCAN single point with independent-particle optics (9 atoms, 784 k-points, 60 empty bands): 49 min on 4 vCPUs (AMD EPYC)."]}}